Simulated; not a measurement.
{"material": "amorphous LaAlO₃", "defect": "Al in place of La", "method": "These results are calculated by density functional theory, in the hybrid HSE06 unless a key names another functional. The film is modelled by 6 periodic cells, with no surface, which were chosen from 8 for a low energy and a wide gap. First the learned potential PET-MAD-S 1.6 quenched them from the melt at about 60 K/ps, with springs to keep hot anions from pairing. r²SCAN then aged each by keeping whichever of over 100 local disturbances lowered it, and r²SCAN+rVV10 relaxed it to zero stress. Plain r²SCAN then relaxed its atoms once more. Each site is a random La atom of a cell. The film only relaxes about the defect, and isn't melted or annealed with it, so an impurity that was there during growth may be bonded otherwise. Our plane-wave PAW DFT code relaxed each charge at fixed volume and spin, first in r²SCAN (500 eV) from distorted starts and from the neighbouring charges' structures, and then in HSE06 (450 eV) from the best of those, at the k-point (¼, ¼, ¼), with Γ too for the band edges. Spin–orbit coupling and zero-point motion are left out. Charged cells have Kumagai and Oba's correction, and vertical levels that of Gake et al., both in our own code, with the film's dielectric constants from perturbation theory in r²SCAN, at Γ in one to three of its cells.", "known_error": "In our tests, mostly on vacancies, H and main-group guests in oxides and nitrides, a site's thermodynamic level in HSE06 moved by 0.05 eV in VASP at the same structures (root mean square), by 0.2 in a cell four times as large, and by 0.2 with 60% more starts, which moved a mean of six sites by 0.1. Most hardly moved, and a few by 1 eV or more. Those starts moved HSE06's vertical levels by 0.4 eV, and formation energies in both HSE06 and r²SCAN by 0.2, apart from two sites in Si₃N₄. Where we compared them, HSE06's gaps of such cells lay from about 1.5 eV under measured ones (SiO₂ and AlN) to about 1 over (Nb₂O₅), so whether a level near an edge is in a real film's gap isn't settled.", "check_against_measurements": "In HSE06, eleven vertical levels in amorphous oxides were 0.9 eV from measured absorption, photoemission and detrapping energies (root mean square), which misses our bar of 0.6, though an absorption also has the attraction that these leave out. The error in a change was 1.2 eV, against 2.1 for predicting none. HSE06's thermodynamic levels in two silicate glasses failed against redox potentials in melts: under 80% of pairs were in order, and changes were worse than predicting none. A melt compensates each charge and these cells don't, and the errors follow the defect's charge, by about 1 eV for each unit.", "definitions": "A level is the Fermi level at which two relaxed charges are equal in energy, whatever barrier lies between them. A vertical level keeps the atoms of its first charge, and has no attraction between electron and hole. Each method's edges are its own highest filled and lowest empty levels of the same cell with nothing added. They can be tail states, and they and the film's own traps can lie on the miscoordinated atoms that a fast quench leaves. U is the level at which a charge gains an electron less that at which it loses one. It is given only at sites where every carrier is on or beside the defect, and the spin on the Al changes in both steps with no bond between anions made or broken, so its mean needn't be the difference of the mean levels. A carrier counts as spread if under about half of it lies in a sphere of 15 atoms' volume. So small a cell can't hold a shallow, hydrogen-like state. A state with no unpaired electron is spin-restricted. Each method has its own state of each charge, which is the lowest that it found, except that one with a spread carrier has to be 0.7 eV lower to count, and one with a carrier trapped elsewhere 0.5 eV. Charges that weren't tried can be lower, as the film itself can trap further carriers. A bond is any contact within 0.45 Å of the covalent radii's sum that no third atom bridges at over 80°. Formation energies have the Fermi level at the method's own valence edge, and exchange atoms with fcc Al and double hcp La. They leave out what the glass itself gained, where undoing the defect shows a gain. If the Al held all the change, its formal valence would be the charge plus 3. An atom's spin or share is that in its Voronoi cell.", "charges_tried": ["+1", "0", "−1"], "site": "6 of 6", "place_angstrom": [9.08, 5.77, 5.07], "bonds_of_the_La_that_was_there_in_r2scan": "O at 2.31, O at 2.36, O at 2.58, O at 2.60, O at 2.67, O at 2.70, O at 2.72, O at 2.93 Å", "the_host_cells_atoms_by_number_of_bonds_in_r2scan": {"Al": {"4": 16, "5": 5}, "La": {"6": 9, "7": 7, "8": 5}, "O": {"3": 21, "4": 41, "5": 1}}, "structure_before_relaxing_made_from_the_r2scan_host": {"lattice_angstrom": [[11.279, -0.109, -0.594], [-0.114, 11.239, 0.121], [-0.589, 0.108, 11.997]], "positions_angstrom": {"Al1": [9.94, 8.57, 10.46], "Al2": [1.31, 3.86, 5.98], "Al3": [10.45, 3.43, 3.3], "Al4": [5.85, 9.24, 1.19], "Al5": [0.14, 8.69, 5.21], "Al6": [9.59, 3.07, 6.33], "Al7": [3.1, 6.09, 8.29], "Al8": [7.46, 5.96, 12.18], "Al9": [9.51, 1.26, 1.74], "Al10": [6.97, 2.63, 9.95], "Al11": [7.73, 1.95, 4.01], "Al12": [1.02, 6.56, 10.64], "Al13": [4.09, 8.03, -1.28], "Al14": [3.2, 5.83, 5.51], "Al15": [5.57, 4.39, 4.13], "Al16": [6.9, 6.48, 2.33], "Al17": [8.65, 10.23, 0.07], "Al18": [3.39, 0.26, 1.31], "Al19": [0.38, 6.06, 7.49], "Al20": [2.9, 1.43, 7.67], "Al21": [5.07, 5.32, 10.15], "La22": [3.29, 6.24, 1.86], "La23": [3.0, 9.24, 7.44], "La24": [2.47, 3.36, 10.62], "La25": [6.49, 8.39, 9.4], "La26": [5.67, 3.47, 7.23], "La27": [9.36, 8.52, 7.25], "La28": [5.06, 0.09, 10.19], "La29": [-0.38, 6.76, 2.0], "La30": [3.41, 9.26, 3.7], "La31": [6.19, -0.03, 6.46], "La32": [8.96, 0.56, 8.91], "La33": [5.91, 2.95, 1.12], "La34": [8.55, 9.72, 3.63], "La35": [10.47, 3.39, 11.4], "La36": [0.28, 0.66, 5.88], "La37": [0.44, 10.24, 2.09], "La38": [1.14, 11.13, 10.22], "La39": [2.35, 2.95, 2.93], "La40": [5.87, 7.34, 5.69], "La41": [8.49, 5.42, 9.06], "O42": [10.05, 6.24, 7.57], "O43": [7.8, 10.11, 7.71], "O44": [4.28, 4.52, 11.52], "O45": [10.02, 9.05, 0.05], "O46": [1.57, 4.68, 1.62], "O47": [5.45, 8.87, -0.49], "O48": [0.56, 2.77, 4.67], "O49": [4.42, 1.54, 6.82], "O50": [6.34, 4.17, 9.41], "O51": [10.55, 2.68, 1.72], "O52": [10.29, 0.15, 2.89], "O53": [5.69, 7.78, 2.22], "O54": [6.78, 5.72, 3.92], "O55": [6.08, 1.93, 11.24], "O56": [4.24, 6.98, 9.54], "O57": [7.68, 0.33, 4.65], "O58": [6.68, 1.51, 8.58], "O59": [2.32, 4.55, 4.65], "O60": [10.34, 9.75, 5.46], "O61": [2.46, 0.36, 2.83], "O62": [4.8, 9.48, 5.58], "O63": [2.11, 10.65, 0.44], "O64": [2.74, 9.44, 9.84], "O65": [7.03, 6.85, 7.61], "O66": [8.15, 7.94, 5.11], "O67": [3.2, 1.43, 9.42], "O68": [1.76, 11.21, 7.68], "O69": [3.74, 1.91, 0.81], "O70": [6.9, 5.05, 1.28], "O71": [7.93, 1.84, 2.27], "O72": [5.0, 10.03, 8.38], "O73": [-0.17, 7.5, 11.46], "O74": [1.76, 8.05, 2.31], "O75": [3.71, 7.02, 6.89], "O76": [9.73, 0.44, 0.22], "O77": [6.35, 2.88, 4.53], "O78": [10.95, 4.28, 6.1], "O79": [9.6, 5.23, -0.3], "O80": [10.29, 5.15, 3.21], "O81": [9.19, 2.9, 4.52], "O82": [7.48, 9.91, 1.35], "O83": [4.47, 4.18, 2.79], "O84": [6.51, 6.32, 10.75], "O85": [10.36, 9.87, 9.31], "O86": [1.48, 6.78, 8.87], "O87": [7.29, 10.44, 10.52], "O88": [0.49, 1.96, 10.84], "O89": [10.61, 8.47, 3.05], "O90": [1.66, 9.57, 5.23], "O91": [8.7, 2.83, 9.94], "O92": [10.01, 1.5, 6.92], "O93": [2.48, 7.03, 11.57], "O94": [4.65, 10.42, 1.75], "O95": [8.7, 7.77, 9.56], "O96": [3.88, 4.6, 8.82], "O97": [0.07, 7.25, 6.17], "O98": [4.83, 4.97, 5.63], "O99": [0.63, 4.86, 10.64], "O100": [8.22, 4.0, 6.88], "O101": [8.39, 7.03, 1.53], "O102": [3.68, 6.97, 4.21], "O103": [1.99, 5.31, 6.94], "O104": [1.78, 2.51, 6.96], "Al105": [9.08, 5.77, 5.07]}}, "gap_in_hse06_ev": 5.2, "gap_in_r2scan_ev": 4.15, "levels": [{"charges": "+1/0", "above_valence_edge_in_hse06_ev": 0.75, "below_conduction_edge_in_hse06_ev": 4.45, "above_valence_edge_in_r2scan_ev": 0.06, "notes_on_hse06": ["Here a carrier lies mainly on the film's atoms beyond the defect's first neighbours at charge +1, in a trap that the film has anyway or that the defect made."]}, {"charges": "0/−1", "above_valence_edge_in_hse06_ev": 4.37, "below_conduction_edge_in_hse06_ev": 0.83, "above_valence_edge_in_r2scan_ev": 3.51, "notes_on_hse06": ["Here a carrier lies mainly on the film's atoms beyond the defect's first neighbours at charge −1, in a trap that the film has anyway or that the defect made."]}], "states_in_hse06": [{"charge": "+1", "unpaired_electrons": 1, "carriers": "some trapped elsewhere in the film", "lowest_of_the_charges_tried_at_fermi_levels": "below 0.75 eV", "formation_energy_in_r2scan_ev": 1.95, "correction_included_in_hse06_ev": -0.06, "bonds_of_the_added_Al": "O at 1.74, O at 1.75, O at 1.79, O at 1.84 Å", "atoms_with_most_spin": [{"atom": "O74", "spin": 0.91, "from_the_added_atom_angstrom": 4.4, "bonds": "La at 2.52, La at 2.60, La at 2.64, La at 2.76 Å"}], "unpaired_electrons_tried_in_either_method": [1], "starts": {"HSE06": 3, "r²SCAN": 16}, "largest_force_ev_per_angstrom": 0.022, "relaxed_positions_of_atoms_that_moved_over_0.15_angstrom": {"Al3": [10.27, 3.67, 3.4], "Al6": [9.48, 3.37, 6.32], "Al11": [7.67, 2.04, 4.13], "Al15": [5.37, 4.23, 4.13], "Al16": [6.81, 6.3, 2.26], "Al18": [3.44, 0.13, 1.19], "Al20": [2.83, 1.31, 7.53], "La22": [3.6, 6.0, 1.69], "La23": [2.71, 9.05, 7.7], "La24": [2.51, 3.33, 10.46], "La27": [9.35, 8.34, 7.17], "La29": [-0.06, 6.59, 1.61], "La30": [3.6, 9.2, 3.75], "La31": [6.05, -0.15, 6.45], "La32": [8.89, 0.52, 8.7], "La33": [5.91, 2.78, 1.07], "La34": [8.31, 9.95, 3.77], "La36": [0.02, 0.8, 5.94], "La37": [0.44, 10.33, 2.27], "La38": [1.14, 11.15, 10.37], "La39": [2.07, 3.0, 3.04], "La40": [6.08, 7.1, 5.6], "O42": [10.3, 6.37, 7.9], "O46": [1.53, 4.85, 1.66], "O48": [0.36, 2.91, 4.73], "O51": [10.41, 2.85, 1.81], "O53": [5.65, 7.59, 1.92], "O54": [6.43, 5.58, 3.76], "O55": [6.25, 1.93, 11.27], "O57": [7.74, 0.46, 4.86], "O60": [10.2, 9.73, 5.35], "O61": [2.52, 0.67, 2.6], "O62": [5.49, 9.33, 5.06], "O63": [2.02, 10.44, 0.56], "O64": [2.62, 9.39, 9.93], "O65": [7.23, 7.02, 7.54], "O66": [8.3, 7.63, 4.55], "O67": [3.11, 1.35, 9.28], "O68": [1.68, 11.09, 7.49], "O69": [4.16, 1.33, 0.14], "O70": [6.96, 4.91, 1.18], "O71": [7.84, 1.77, 2.39], "O72": [4.84, 9.94, 8.31], "O74": [1.96, 8.03, 2.1], "O76": [9.75, 0.49, 0.36], "O77": [6.19, 2.8, 4.63], "O78": [10.94, 4.44, 6.17], "O80": [10.22, 5.38, 3.18], "O81": [9.04, 3.08, 4.56], "O83": [4.33, 3.9, 2.73], "O86": [1.66, 6.8, 8.9], "O88": [0.67, 1.98, 11.07], "O89": [10.6, 8.11, 3.07], "O90": [1.46, 9.71, 4.6], "O92": [9.93, 1.73, 6.88], "O94": [4.62, 10.22, 1.83], "O97": [0.45, 7.63, 6.46], "O100": [8.06, 3.98, 7.13], "O101": [8.44, 6.84, 1.75], "O102": [3.55, 6.92, 4.09], "Al105": [9.34, 6.87, 3.36]}}, {"charge": "0", "unpaired_electrons": 0, "lowest_of_the_charges_tried_at_fermi_levels": "above 0.75 eV and below 4.37 eV", "formation_energy_in_r2scan_ev": 2.01, "bonds_of_the_added_Al": "O at 1.74, O at 1.76, O at 1.79, O at 1.83 Å", "unpaired_electrons_tried_in_either_method": [0], "starts": {"HSE06": 1, "r²SCAN": 15}, "largest_force_ev_per_angstrom": 0.038, "relaxed_positions_of_atoms_that_moved_over_0.15_angstrom": {"Al3": [10.25, 3.69, 3.38], "Al6": [9.5, 3.36, 6.31], "Al11": [7.67, 2.03, 4.12], "Al15": [5.36, 4.24, 4.13], "Al16": [6.76, 6.27, 2.23], "Al18": [3.44, 0.13, 1.19], "Al20": [2.85, 1.33, 7.53], "La22": [3.43, 6.13, 1.8], "La23": [2.73, 9.06, 7.7], "La27": [9.27, 8.31, 7.12], "La29": [-0.01, 6.74, 1.65], "La31": [6.01, -0.16, 6.42], "La32": [8.88, 0.52, 8.66], "La33": [5.9, 2.8, 1.08], "La34": [8.34, 9.98, 3.74], "La36": [0.08, 0.78, 5.9], "La37": [0.45, 10.32, 2.23], "La38": [1.14, 11.19, 10.37], "La39": [2.08, 3.01, 3.02], "La40": [6.01, 7.13, 5.56], "O42": [10.29, 6.37, 7.85], "O46": [1.47, 4.8, 1.63], "O48": [0.36, 2.94, 4.69], "O51": [10.37, 2.86, 1.8], "O53": [5.61, 7.55, 1.89], "O54": [6.44, 5.57, 3.75], "O55": [6.28, 1.93, 11.29], "O57": [7.72, 0.45, 4.87], "O60": [10.18, 9.75, 5.39], "O61": [2.51, 0.68, 2.6], "O62": [5.31, 9.34, 5.11], "O63": [2.01, 10.49, 0.54], "O64": [2.6, 9.38, 9.93], "O65": [7.18, 7.0, 7.53], "O66": [8.26, 7.66, 4.57], "O67": [3.11, 1.39, 9.28], "O68": [1.71, 11.11, 7.5], "O69": [4.2, 1.32, 0.15], "O70": [7.01, 4.88, 1.17], "O71": [7.84, 1.73, 2.39], "O72": [4.83, 9.96, 8.33], "O74": [1.87, 7.9, 2.24], "O76": [9.76, 0.43, 0.4], "O77": [6.19, 2.79, 4.61], "O78": [10.95, 4.44, 6.16], "O80": [10.18, 5.41, 3.2], "O81": [9.04, 3.08, 4.54], "O83": [4.31, 3.93, 2.74], "O86": [1.66, 6.81, 8.88], "O88": [0.71, 2.02, 11.12], "O89": [10.49, 8.18, 3.09], "O90": [1.38, 9.81, 4.64], "O92": [9.96, 1.72, 6.86], "O94": [4.58, 10.2, 1.84], "O97": [0.46, 7.62, 6.42], "O100": [8.1, 3.95, 7.14], "O101": [8.39, 6.86, 1.76], "Al105": [9.28, 6.89, 3.36]}}, {"charge": "−1", "unpaired_electrons": 1, "carriers": "some trapped elsewhere in the film", "lowest_of_the_charges_tried_at_fermi_levels": "above 4.37 eV", "formation_energy_in_r2scan_ev": 5.52, "correction_included_in_hse06_ev": 0.32, "bonds_of_the_added_Al": "O at 1.74, O at 1.75, O at 1.78, O at 1.84 Å", "atoms_with_most_spin": [{"atom": "La30", "spin": 0.25, "from_the_added_atom_angstrom": 6.0, "bonds": "O at 2.29, O at 2.42, O at 2.43, O at 2.52, O at 2.66, O at 3.07 Å"}, {"atom": "La23", "spin": 0.24, "from_the_added_atom_angstrom": 6.3, "bonds": "O at 2.30, O at 2.31, O at 2.45, O at 2.46, O at 2.81, O at 2.90 Å"}, {"atom": "La31", "spin": 0.18, "from_the_added_atom_angstrom": 6.2, "bonds": "O at 2.34, O at 2.35, O at 2.41, O at 2.42, O at 2.43, O at 2.94 Å"}], "other_minima": [{"uncorrected_energy_over_this_in_hse06_ev": 0.89, "unpaired_electrons": 1, "carriers": "on or beside the defect"}], "unpaired_electrons_tried_in_either_method": [1], "starts": {"HSE06": 2, "r²SCAN": 22}, "largest_force_ev_per_angstrom": 0.035, "relaxed_positions_of_atoms_that_moved_over_0.15_angstrom": {"Al3": [10.26, 3.68, 3.35], "Al6": [9.54, 3.36, 6.3], "Al9": [9.45, 1.31, 1.87], "Al11": [7.68, 2.04, 4.16], "Al15": [5.37, 4.26, 4.12], "Al16": [6.75, 6.24, 2.19], "Al18": [3.42, 0.12, 1.19], "Al20": [2.84, 1.35, 7.52], "La23": [2.66, 9.1, 7.65], "La27": [9.28, 8.29, 7.12], "La29": [-0.03, 6.76, 1.65], "La30": [3.53, 9.28, 3.85], "La31": [5.91, -0.24, 6.38], "La32": [8.84, 0.5, 8.57], "La33": [5.9, 2.78, 1.08], "La34": [8.17, 9.95, 3.83], "La36": [0.08, 0.77, 5.85], "La37": [0.44, 10.29, 2.28], "La38": [1.13, 11.19, 10.36], "La39": [2.12, 3.05, 3.0], "La40": [6.08, 7.14, 5.55], "O42": [10.3, 6.36, 7.85], "O43": [7.68, 9.98, 7.59], "O46": [1.46, 4.84, 1.64], "O48": [0.4, 2.98, 4.65], "O51": [10.33, 2.84, 1.78], "O52": [10.23, 0.21, 3.03], "O53": [5.6, 7.51, 1.82], "O54": [6.46, 5.59, 3.74], "O55": [6.29, 1.92, 11.31], "O57": [7.73, 0.52, 4.98], "O60": [10.15, 9.75, 5.41], "O61": [2.55, 0.68, 2.62], "O62": [5.9, 9.35, 4.71], "O63": [1.97, 10.51, 0.55], "O64": [2.6, 9.41, 9.93], "O65": [7.19, 6.95, 7.54], "O66": [8.34, 7.58, 4.65], "O67": [3.1, 1.42, 9.27], "O68": [1.63, 11.16, 7.58], "O69": [4.19, 1.31, 0.16], "O70": [7.04, 4.84, 1.16], "O71": [7.82, 1.69, 2.43], "O72": [4.84, 9.96, 8.37], "O73": [-0.12, 7.59, 11.33], "O76": [9.74, 0.4, 0.42], "O77": [6.2, 2.82, 4.59], "O78": [10.99, 4.45, 6.14], "O80": [10.19, 5.4, 3.17], "O81": [9.07, 3.09, 4.54], "O83": [4.32, 3.98, 2.74], "O85": [10.35, 10.02, 9.3], "O86": [1.66, 6.79, 8.89], "O88": [0.73, 2.03, 11.15], "O89": [10.49, 8.16, 3.09], "O90": [1.32, 9.85, 4.63], "O91": [8.83, 2.72, 9.92], "O92": [10.01, 1.73, 6.85], "O94": [4.56, 10.18, 1.85], "O97": [0.48, 7.64, 6.43], "O100": [8.13, 3.94, 7.13], "O101": [8.39, 6.85, 1.76], "O104": [1.78, 2.48, 6.77], "Al105": [9.28, 6.87, 3.37]}}]}